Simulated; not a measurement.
{"formula": "Ba9Pb3N2", "space_group": "P-3m1", "property": "electric field gradients and quadrupole couplings", "method": {"name": "r²SCAN", "program": "dft", "known_error": "In our tests on 74 crystals, 83 quadrupole couplings of various elements lay typically 10% from the measured ones, and within 25% four times in five, though small ones can be far off."}, "notes": ["The gradients are for atoms at rest. Vzz is the tensor's principal value of largest size. A coupling is the size of eQVzz/h, for the isotope's tabulated quadrupole moment Q (Stone, IAEA, INDC(NDS)-0833, 2021). A site's number counts its element's sites in the structure's order.", "Spin–orbit coupling is left out, which can move the gradients at and beside Pb. In our tests it moved some heavy elements' by next to nothing, and Bi's in Bi₂Se₃ by over half.", "We haven't compared a gradient at Pb1 and Pb2 with measurement, so the known error doesn't cover it."], "caution": "Some of these results are doubtful; see the notes after them.", "structure": {"cell": {"a": 7.877, "c": 9.708}, "sites": [["Ba", "3e", 0.5, 0, 0], ["Ba", "6i", 0.1754, 0.8246, 0.3218], ["Pb", "1a", 0, 0, 0], ["Pb", "2d", "1/3", "2/3", 0.6652], ["N", "2d", "1/3", "2/3", 0.1824]], "relaxed_in": "r²SCAN", "starting_structure": "a calculated one from the Alexandria database"}, "values": {"sites": {"Ba1": {"Vzz_1e21_V_per_m2": -15.0, "asymmetry": 0.05, "isotope": "137Ba", "quadrupole_coupling_size_MHz": 85.3, "highest_NQR_line_MHz": 42.7}, "Ba2": {"Vzz_1e21_V_per_m2": 3.97, "asymmetry": 0.02, "isotope": "137Ba", "quadrupole_coupling_size_MHz": 22.7, "highest_NQR_line_MHz": 11.3}, "Pb1": {"Vzz_1e21_V_per_m2": 2.64, "asymmetry": 0.0}, "Pb2": {"Vzz_1e21_V_per_m2": -1.22, "asymmetry": 0.0}, "N": {"Vzz_1e21_V_per_m2": 0.08, "asymmetry": 0.0, "Vzz_axis": "along c", "isotope": "14N", "quadrupole_coupling_size_MHz": 0.037, "highest_NQR_line_MHz": 0.028}}}, "ground_state": {"method": "r²SCAN", "program": "dft", "energy_above_hull_meV_per_atom": 0, "magnetic_order": "none"}, "notes_on_the_results": {"notes": ["At N, a coarser mesh of k-points changes the gradient by 13%.", "By Löwdin's projections, N's p orbital along the axis of Vzz holds 1.38 electrons, and the two across it 1.37 each on average. These counts move charge from anions to cations, so they compare only between sites with like neighbours, and to about 0.03 electron. In our tests an imbalance of under 0.2 electron followed the gradient poorly.", "At Ba1, Ba2, Pb1 and Pb2, a coarser mesh of k-points may change the gradient by up to a quarter, or by 0.04 × 10²¹ V/m² where it is small.", "The remaining notes are on the crystal's structure and ground state.", "Spin–orbit coupling takes the ground state's density of states at the Fermi level from 0.22 to 0.27 per eV per atom."]}, "run_times": {"this_property": ["r²SCAN single point with electric field gradients, 2 runs (14 atoms): 13 s (448 k-points) and 15 s (240 k-points) on 16 vCPUs.", "r²SCAN single point (14 atoms, 240 k-points): 19 s on 16 vCPUs (Intel Xeon).", "Together these used 13 vCPU-minutes."]}}